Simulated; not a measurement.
{"material": "amorphous Hf₄₆Si₃₆Zr₁₈ oxide", "family": "amorphous high-κ oxides", "design": {"base": "Hf", "second": "Si", "second_percent": 36, "third": "Zr", "third_percent": 18, "fourth": null, "fourth_percent": 0, "nitrogen": 0}, "nominal_atomic_percent": {"Hf": 15.33, "O": 66.67, "Si": 12.0, "Zr": 6.0}, "method": "One cell of this glass, which learned potentials quenched from the melt and DFT then relaxed. One cell's values scatter about the glass's. Springs kept the hot anions from pairing. So fast a quench leaves more disorder than a real glass has, and the composition may really crystallise or unmix. VASP then calculated the cells in r²SCAN+rVV10 at one k-point, without spin. A cell counts as relaxed if no force is over 0.15 eV/Å. A learned potential proposes how the ions follow a strain or a field, and directions in which it slides are pinned. That can leave one cell's modulus a fifth too high. The moduli are Voigt's averages, an upper bound. Neighbours are counted within 1.32 times the cation's usual distance to its three nearest anions, and their means are over the cations. The mean bond length averages each kind of bond's median. The formation energy is from the elements' crystals and molecules, whose runs had their own cutoff and k-meshes, with no correction. The electrons' responses are plain r²SCAN's. The spectrum is of independent electrons on a finer mesh, with the empty bands raised by HSE06's shift. Tauc's line is fitted where α is 30,000 to 200,000 per cm, and no gap is given where it ends well below the cells' lowest transitions. The index is at 633 nm, from ε∞ in a finite field, with that spectrum's dispersion.", "check_against_measurements": {"summary": "Against measurements on dense films and bulk glasses of oxides and oxynitrides, this method's mean error, and its root-mean-square error in a change, were: density 1% low and 5% (45 cases); Young's modulus 18% low and 21% (29 cases); index 1% high and 3% (34 cases); dielectric constant κ 3% low and 37% (76 cases); Tauc gap 13% low and 23% (31 cases, and 1 with no value). Over amorphous materials of all sorts, they were 1% high and 2% for 50 bond lengths, and 1% high and 13% for 53 coordination numbers. No formation energy or thermal conductivity was compared.", "properties": {"density": {"bar": "met", "least_change_taken_as_resolved": "12%"}, "Young's modulus": {"bar": "missed, with an error in a change of 21% (23% among films), against a bar of 11% and 64% for predicting no change", "least_change_taken_as_resolved": "26%"}, "refractive index": {"bar": "missed, with an error in a change of 4.1% among films, against a bar of 3.5% and 19% for predicting no change", "least_change_taken_as_resolved": "7%"}, "dielectric constant κ": {"bar": "missed, with an error in a change of 37% (45% among films), against a bar of 15% and 90% for predicting no change", "least_change_taken_as_resolved": "57%"}, "Tauc gap": {"bar": "missed, with an error in a change of 23%, against a bar of 9% and 39% for predicting no change", "least_change_taken_as_resolved": "26%"}, "mean bond length": {"bar": "missed, with an error in a change of 2.7% among films, against a bar of 2% and 22% for predicting no change", "least_change_taken_as_resolved": "4%"}, "mean coordination number": {"bar": "missed, with an error in a change of 13% (15% among films), against a bar of 10% and 69% for predicting no change", "least_change_taken_as_resolved": "17%"}}}, "atoms_in_the_cell": {"Hf": 16, "O": 68, "Si": 12, "Zr": 6}, "density_g_per_cm3": 6.163, "youngs_modulus_gpa": 74.076, "mean_coordination": 5.294, "mean_bond_length_angstrom": 1.976, "formation_energy_ev_per_atom": -3.396, "bulk_modulus_gpa": 57.427, "shear_modulus_gpa": 28.823, "failures": [], "structure_from_the_learned_potential": {"cubic_cell_side_angstrom": 10.976, "positions_angstrom": {"Hf": [[7.411, 1.337, 1.727], [1.66, 4.773, 2.368], [5.888, 0.017, 5.619], [3.585, 9.649, 7.86], [6.063, 8.723, 2.606], [4.45, 2.635, 2.285], [7.099, 4.173, 4.337], [9.25, 7.689, 8.972], [6.737, 5.236, 8.147], [3.179, 5.777, 8.218], [4.017, 2.516, 8.609], [3.668, 7.877, 0.342], [8.092, 2.461, 6.895], [6.935, 5.826, 1.01], [3.545, 10.297, 3.48], [2.587, 2.007, 5.093]], "O": [[7.775, 3.335, 8.731], [8.709, 2.883, 4.911], [5.408, 7.245, 1.343], [5.714, 2.194, 9.765], [1.44, 4.99, 7.721], [6.331, 1.726, 6.506], [3.129, 1.514, 10.314], [5.688, 10.557, 3.67], [10.903, 5.008, 5.516], [0.925, 1.859, 8.721], [3.573, 5.704, 6.057], [1.458, 3.418, 3.946], [3.586, 9.335, 9.879], [0.44, 0.838, 0.815], [3.175, 2.612, 6.85], [10.043, 6.244, 7.732], [1.751, 8.089, 0.928], [10.214, 3.548, 7.495], [1.864, 9.92, 6.986], [10.619, 7.636, 10.52], [5.16, 9.378, 6.545], [6.615, 6.861, 6.633], [10.132, 9.866, 2.099], [4.033, 3.388, 4.34], [4.449, 6.254, 10.058], [9.209, 9.311, 7.881], [7.558, 6.82, 9.076], [10.632, 7.026, 2.9], [2.026, 6.89, 9.608], [2.426, 3.27, 1.374], [7.296, 4.32, 6.443], [8.18, 0.633, 10.907], [10.545, 10.166, 5.667], [7.789, 7.605, 2.013], [4.352, 0.44, 8.408], [3.765, 7.614, 7.538], [7.163, 10.129, 1.564], [6.62, 8.075, 4.481], [7.381, 4.896, 2.576], [9.296, 1.43, 2.502], [2.953, 5.88, 0.987], [3.208, 1.258, 3.022], [8.59, 8.891, 10.657], [1.829, 9.825, 4.306], [5.456, 5.526, 4.475], [0.562, 5.639, 0.711], [4.229, 8.361, 3.939], [3.827, 0.371, 5.326], [4.939, 4.276, 1.054], [3.099, 4.089, 9.838], [10.583, 3.484, 10.79], [4.236, 9.611, 1.489], [7.623, 2.969, 0.616], [10.502, 4.135, 2.376], [0.465, 0.966, 3.45], [6.235, 10.013, 10.057], [4.877, 4.489, 8.056], [2.9, 5.659, 3.601], [0.801, 7.861, 5.694], [6.34, 2.558, 3.213], [8.935, 8.174, 5.646], [8.981, 5.702, 0.562], [0.647, 1.968, 5.941], [5.346, 1.218, 1.208], [9.575, 1.171, 7.388], [7.867, 10.549, 5.817], [8.37, 5.98, 4.734], [6.598, 4.761, 10.213]], "Si": [[3.917, 4.989, 4.64], [7.61, 7.223, 5.4], [3.894, 4.986, 0.011], [6.961, 3.154, 10.148], [1.045, 9.462, 5.661], [10.924, 4.992, 7.173], [7.59, 10.125, 10.906], [10.173, 4.65, 0.819], [1.094, 7.007, 10.889], [9.143, 9.752, 6.34], [10.604, 0.433, 2.159], [10.944, 2.037, 7.447]], "Zr": [[10.398, 6.78, 4.804], [10.554, 2.666, 4.004], [4.783, 7.479, 5.662], [1.247, 2.251, 10.704], [4.609, 0.102, 10.577], [9.636, 8.07, 1.454]]}}, "structure_relaxed_by_dft": {"cubic_cell_side_angstrom": 10.916, "positions_angstrom": {"Hf": [[7.369, 1.348, 1.789], [1.629, 4.779, 2.331], [5.809, 0.076, 5.61], [3.575, 9.587, 7.803], [6.067, 8.694, 2.572], [4.408, 2.637, 2.271], [7.051, 4.169, 4.349], [9.153, 7.667, 8.949], [6.724, 5.225, 8.143], [3.138, 5.725, 8.132], [4.071, 2.494, 8.469], [3.652, 7.846, 0.315], [8.024, 2.414, 6.877], [6.89, 5.799, 0.962], [3.529, 10.227, 3.431], [2.511, 1.981, 5.022]], "O": [[7.77, 3.301, 8.712], [8.62, 2.833, 4.894], [5.385, 7.225, 1.318], [5.722, 2.12, 9.723], [1.35, 4.972, 7.737], [6.183, 1.795, 6.554], [3.15, 1.507, 10.207], [5.674, 10.518, 3.651], [10.785, 4.928, 5.506], [0.914, 1.779, 8.681], [3.432, 5.674, 6.0], [1.449, 3.464, 3.931], [3.591, 9.309, 9.81], [0.498, 0.778, 0.87], [3.107, 2.611, 6.784], [9.853, 6.177, 7.69], [1.715, 8.04, 0.909], [10.104, 3.481, 7.496], [1.845, 9.864, 6.943], [10.56, 7.531, 10.431], [5.156, 9.33, 6.497], [6.628, 6.862, 6.645], [10.117, 9.793, 2.207], [4.007, 3.351, 4.319], [4.448, 6.228, 9.966], [9.102, 9.263, 7.821], [7.466, 6.803, 9.199], [10.661, 6.896, 2.845], [2.046, 6.885, 9.516], [2.408, 3.259, 1.353], [7.311, 4.307, 6.447], [8.137, 0.732, 10.838], [10.491, 10.148, 5.621], [7.789, 7.592, 1.966], [4.377, 0.434, 8.297], [3.766, 7.565, 7.487], [7.17, 10.119, 1.549], [6.585, 8.002, 4.434], [7.268, 4.93, 2.591], [9.279, 1.411, 2.537], [2.9, 5.86, 0.91], [3.172, 1.251, 2.991], [8.654, 8.937, 10.612], [1.804, 9.744, 4.25], [5.418, 5.49, 4.562], [0.554, 5.531, 0.627], [4.216, 8.32, 3.913], [3.772, 0.355, 5.288], [4.896, 4.276, 1.065], [3.117, 4.052, 9.728], [10.502, 3.368, 10.721], [4.237, 9.576, 1.466], [7.589, 2.999, 0.687], [10.412, 4.096, 2.355], [0.522, 1.008, 3.506], [6.263, 9.964, 9.971], [4.876, 4.472, 7.942], [2.959, 5.633, 3.491], [0.773, 7.801, 5.682], [6.306, 2.54, 3.233], [8.901, 8.186, 5.558], [8.917, 5.624, 0.534], [0.603, 1.977, 5.916], [5.329, 1.23, 1.215], [9.5, 1.098, 7.365], [7.806, 10.592, 5.788], [8.335, 5.948, 4.716], [6.508, 4.676, 10.153]], "Si": [[3.866, 4.948, 4.618], [7.595, 7.208, 5.383], [3.883, 4.956, 10.888], [6.963, 3.088, 10.124], [1.029, 9.404, 5.618], [10.783, 4.936, 7.167], [7.608, 10.14, 10.829], [10.09, 4.559, 0.782], [1.107, 6.923, 10.801], [9.081, 9.761, 6.294], [10.601, 0.421, 2.23], [10.859, 1.982, 7.428]], "Zr": [[10.352, 6.707, 4.753], [10.468, 2.699, 4.011], [4.771, 7.433, 5.627], [1.267, 2.186, 10.649], [4.641, 0.13, 10.494], [9.649, 8.031, 1.44]]}}, "run_times": ["melt and quench on the learned potential PET-MAD-S 1.6 (with VASP's single points, to correct its pressure), 6 runs (99 to 102 atoms): 6,435 to 7,850 s each on 4 vCPUs (AMD EPYC).", "r²SCAN+rVV10 relaxation in VASP, 6 runs (99 to 102 atoms): 323 to 2,052 s each on 16 vCPUs (AMD EPYC, Intel Xeon).", "r²SCAN response to a field in VASP, 4 runs (99 to 102 atoms): 1,899 to 3,934 s each on 16 vCPUs (AMD EPYC).", "r²SCAN+rVV10 force constants in VASP, 4 runs (99 to 102 atoms): 661 to 867 s each on 16 vCPUs (AMD EPYC).", "r²SCAN+rVV10 elastic constants in VASP, 6 runs (99 to 102 atoms): 770 to 1,209 s each on 16 vCPUs (AMD EPYC, Intel Xeon).", "HSE06 levels in VASP, 4 runs (99 to 102 atoms): 173 to 305 s each on 16 vCPUs (AMD EPYC, Intel Xeon).", "r²SCAN optical spectrum in VASP, 4 runs (99 to 102 atoms): 730 to 966 s each on 16 vCPUs (AMD EPYC)."]}